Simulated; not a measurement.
{"formula": "Gd6CoCl10", "space_group": "P-1", "property": "dielectric response", "method": {"name": "r²SCAN+rVV10 finite displacements for the vibrations and the Born charges, by forces and Berry phases, and HSE06 perturbation theory for the electronic permittivity, at 0 K, in its magnetic order", "program": "dft", "known_error": "In our tests of this method on magnetic insulators in which HSE06 gave a value, most of them with a U, the electronic permittivity was typically 5% from the measured one (12 crystals, whose mean errors reached 10%), and the static one typically 7% (15, many measured at room temperature, whose mean errors reached 21%)."}, "notes": ["Perturbation theory here doesn't take r²SCAN with spin, so the electronic permittivity is HSE06's, on the same structure.", "The indices and the reflectance, at normal incidence, hold well below the gap and above the vibrations, and the polarisability is by Clausius and Mossotti's relation. A single permittivity is a mean over directions, and the single index and the reflectance follow from the mean electronic permittivity. The principal indices are listed lowest first, and the birefringence is their spread.", "Tensors have x along a and y in the plane of a and b, and a Born tensor is that of the atom at its site's listed position, with a row for each direction of the field. An element's sites are numbered in the structure's order.", "The listed frequencies are harmonic, at Γ and transverse, with each degenerate set given once. Stability away from Γ wasn't calculated.", "The remaining notes are on the crystal's structure and ground state.", "Without a U, the gap in r²SCAN+rVV10 of a compound with moments on an open d shell can be several times too narrow.", "r²SCAN+rVV10 can choose the wrong magnetic order, or give one to a crystal that really has none."], "caution": "Some of these results are doubtful; see the notes after them.", "structure": {"cell": {"a": 7.076, "b": 8.819, "c": 8.661, "alpha": 110.09, "beta": 107.58, "gamma": 97.09}, "sites": [["Gd", "2i", 0.021, 0.9005, 0.6974], ["Gd", "2i", 0.1368, 0.7488, 0.0515], ["Gd", "2i", 0.3799, 0.1977, 0.1541], ["Co", "1a", 0, 0, 0], ["Cl", "2i", 0.0935, 0.8308, 0.3735], ["Cl", "2i", 0.1926, 0.6392, 0.7313], ["Cl", "2i", 0.2557, 0.4576, 0.0806], ["Cl", "2i", 0.3733, 0.2831, 0.4789], ["Cl", "2i", 0.4439, 0.0783, 0.8234]], "relaxed_in": "r²SCAN+rVV10", "starting_structure": "a calculated one from the Materials Project"}, "values": {"static_permittivity": 8.6, "electronic_permittivity": 4.9, "ionic_permittivity": 3.7, "refractive_index": 2.21, "principal_refractive_indices": [2.072, 2.211, 2.347], "birefringence": 0.275, "reflectance_below_the_gap": 0.143, "electronic_polarisability_Å3_per_formula_unit": 63.1, "static_permittivity_tensor": [[9.94, -0.11, -0.55], [-0.11, 8.65, -0.44], [-0.55, -0.44, 7.21]], "electronic_permittivity_tensor": [[5.48, 0.06, -0.15], [0.06, 4.82, -0.21], [-0.15, -0.21, 4.39]], "born_charges_e": [{"site": "Gd1", "mean": 2.57, "tensor": [[2.84, -0.13, 0], [0.12, 1.86, -0.43], [-0.09, -0.53, 3.02]]}, {"site": "Gd2", "mean": 3.0, "tensor": [[2.96, 0.07, -0.65], [0.2, 3.74, -0.13], [-0.33, -0.17, 2.29]]}, {"site": "Gd3", "mean": 2.6, "tensor": [[3.23, -0.18, -0.22], [-0.15, 2.42, 0.04], [0.05, 0.18, 2.14]]}, {"site": "Co", "mean": -3.54, "tensor": [[-4.08, 0.31, 0.33], [0, -3.7, 0.29], [0.06, 0.22, -2.83]]}, {"site": "Cl1", "mean": -1.42, "tensor": [[-0.98, 0.02, 0.63], [-0.13, -1.08, 0.65], [0.73, 0.73, -2.19]]}, {"site": "Cl2", "mean": -1.23, "tensor": [[-1.75, 0.06, 0.26], [0.06, -1.0, -0.04], [0.08, -0.11, -0.93]]}, {"site": "Cl3", "mean": -1.43, "tensor": [[-0.99, 0.15, -0.11], [0.13, -2.74, -0.01], [-0.2, -0.06, -0.55]]}, {"site": "Cl4", "mean": -1.09, "tensor": [[-1.03, -0.15, -0.23], [-0.18, -0.63, -0.19], [-0.15, -0.15, -1.63]]}, {"site": "Cl5", "mean": -1.23, "tensor": [[-2.23, 0.01, 0.15], [-0.05, -0.73, -0.03], [-0.12, 0, -0.74]]}], "infrared_active_frequencies_cm-1": [60, 64, 79, 84, 87, 93, 117, 129, 133, 144, 152, 165, 167, 172, 174, 186, 199, 204, 212, 218, 237, 248, 253, 260], "permittivity_that_each_adds": [0.33, 0.14, 0.07, 0.02, 0.17, 0.05, 0.05, 0.04, 0.03, 0.06, 0.07, 0.12, 0.5, 0.09, 0.05, 0.03, 0.07, 0.32, 0.65, 0.56, 0.15, 0.05, 0.04, 0.04], "other_optical_frequencies_cm-1": [44, 54, 59, 66, 73, 82, 89, 95, 96, 117, 126, 144, 147, 160, 167, 173, 181, 186, 194, 206, 209, 222, 230, 246], "highest_polar_longitudinal_frequency_cm-1": 273}, "ground_state": {"method": "r²SCAN+rVV10", "program": "dft", "energy_above_hull_meV_per_atom": 0, "magnetic_order": "antiferromagnetic"}, "notes_on_the_results": {"notes": ["Of the 3.70 that the ions add to the mean permittivity, 0.65 comes from the vibration at 212 cm⁻¹ (kinetic energy 74% Cl, 13% Co and 13% Gd), 0.56 from that at 218 cm⁻¹ (73% Cl, 13% Co and 13% Gd) and 0.50 from that at 167 cm⁻¹ (83% Cl and 16% Gd). The lowest vibration that adds 0.1 or more is at 60 cm⁻¹ (88% Cl and 12% Gd), and adds 0.33. The polar vibrations' mean frequency, weighted by what each adds and taken over inverse squares, is 122 cm⁻¹.", "The lowest optical vibration's kinetic energy is 74% Gd and 26% Cl, and the highest one's 75% Co and 21% Cl.", "Where the gap without exact exchange is narrow or closed, as it is here, HSE06's electronic permittivity can be far off.", "The structure's symmetry forbids piezoelectricity.", "A comparison in PBEsol, with a U of 3.32 eV on Co, without dispersion forces, on the crystal relaxed again, gave no result. In PBEsol+U the crystal has no gap, so it screens a steady field completely. That relaxation, and any run in PBEsol with phonons or Berry phases, count in this record's times, but not in its values."]}, "run_times": {"this_property": ["r²SCAN+rVV10 finite-difference Γ-point phonons with their ground state (34 atoms, 48 k-points, spin-polarised): 2.0 h on 16 vCPUs (AMD EPYC).", "r²SCAN+rVV10 single point with Berry-phase polarisation, 52 runs (34 atoms, 4×4×4 k-mesh, spin-polarised): 89 s to 6.4 min each on 16 vCPUs, summing to 3.5 h.", "HSE06 single point (34 atoms, 12 k-points, spin-polarised): 2.1 min on 16 vCPUs (AMD EPYC).", "HSE06 DFPT permittivity and Born charges with their ground state (34 atoms, 12 k-points, further k-points of its own for the field's response, spin-polarised): 38 min on 32 vCPUs (AMD EPYC).", "PBEsol+U single point, 5 runs (34 atoms, spin-polarised): from 11 s (12 k-points) to 1.7 min (112 k-points) on 16 vCPUs (AMD EPYC), summing to 2.7 min.", "PBEsol+U search for the lowest filling of the orbitals (34 atoms, 4 k-points, spin-polarised, light settings): 54 s on 4 vCPUs (AMD EPYC).", "PBEsol+U relaxation (34 atoms, 48 k-points, spin-polarised, 7 steps): 1.9 min on 16 vCPUs (AMD EPYC).", "PBEsol+U single point with band energies (34 atoms, 112 k-points, bands at 154 k-points, spin-polarised): 3.8 min on 16 vCPUs (AMD EPYC).", "Together these used 110 vCPU-hours."]}}